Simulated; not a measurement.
{"formula": "Sm3Au3Sb4", "space_group": "I-43d", "property": "orbital make-up of the electronic states", "method": {"name": "r²SCAN+rVV10, with Löwdin's projections of the states", "program": "our DFT code", "known_error": "In our tests on 61 crystals, our DFT code and VASP agreed within 0.05 eV on a centre and 1 point on a share nine times in ten, but another choice of orbitals often changes a share by 10 to 60% of itself, and typically moves a centre by 0.1 eV, or by 0.3 for an early metal's d and 0.7 for a metal's p."}, "notes": ["Our DFT code projects the states on free atoms' orbitals, made orthogonal by Löwdin's method, and our own script averages over energy, so counts and shares are approximate.", "A shell's centre is the mean energy of the middle 80% of its filled states, over all its element's atoms, and its marks are the means around their 10% and 90% points. Its count includes its share of the bonds, so a formally empty shell has one too.", "Energies are from the valence-band top, and states are counted down to −12 eV, or −17 for Sm 5d, Sb 5s and Sb 5p. A shell may have gaps between its marks, so its centre is a mean and needn't be a level. Weight in a distant band can pull a mark far out, and the centre too.", "The shares of the highest filled and the lowest empty state are means over any states that are degenerate with them. Those within 0.3 eV can differ, since a flatter band nearby can outweigh that state.", "The rest of the states lies in shells that aren't named, such as most elements' outer s, or in no orbital, as between the atoms. Most metals' empty p shells aren't projected on, so their neighbours' counts and shares take in part of that weight.", "The d shell of Sm is wide enough to take in part of the neighbours' states, so its weight in the filled states can be too high.", "These states are calculated without spin–orbit coupling, which would split Au 5d and Sb 5p.", "The remaining notes are on the crystal's structure and ground state.", "Sm is calculated as trivalent, with its 4f electrons held in the core, so their moment and levels are left out. Its PAW file is pslibrary's, regenerated with an added f projector that was set by agreement with VASP.", "Sm's empty 4f level may really lie below the conduction band, and narrow the gap.", "Without spin–orbit coupling, a narrow gap in r²SCAN+rVV10 of a compound of Sb, Te, Hg or Tl can be too wide as well as too narrow.", "The ground state's values with spin–orbit coupling are our DFT code's without it, plus the changes that VASP finds in r²SCAN, since our DFT code can't add it with our PAW files that hold 4f electrons in the core."], "structure": {"cell": {"a": 9.947}, "sites": [["Sm", "12a", 0.375, 0, 0.25], ["Au", "12b", 0.875, 0, 0.25], ["Sb", "16c", 0.0866, 0.0866, 0.0866]], "relaxed_in": "r²SCAN+rVV10", "starting_structure": "a calculated one from the Materials Project"}, "values": {"filled_shells": {"Sm 5d": {"electrons_per_atom": 2.2, "centre_eV": -2.55, "lower_mark_eV": null, "upper_mark_eV": -0.4}, "Au 5d": {"electrons_per_atom": 9.6, "centre_eV": -5.14, "lower_mark_eV": -5.9, "upper_mark_eV": -3.7}, "Sb 5s": {"electrons_per_atom": 1.6, "centre_eV": -9.17, "lower_mark_eV": -10.5, "upper_mark_eV": -3.7}, "Sb 5p": {"electrons_per_atom": 3.7, "centre_eV": -2.57, "lower_mark_eV": -5.9, "upper_mark_eV": -0.5}}, "shares_within_0.3_eV_of_the_valence_band_top_percent": {"Sb 5p": 57, "Sm 5d": 27, "Au 5d": 6, "Sb 5s": 1, "the rest": 8}, "shares_within_0.3_eV_of_the_conduction_band_bottom_percent": {"Sm 5d": 48, "Sb 5p": 24, "Au 5d": 9, "Sb 5s": 2, "the rest": 16}, "shares_of_the_highest_filled_state_percent": {"Sb 5p": 55, "Sm 5d": 35, "Au 5d": 3, "Sb 5s": 1, "the rest": 7}, "shares_of_the_lowest_empty_state_percent": {"Sm 5d": 52, "Sb 5p": 23, "Au 5d": 11, "the rest": 14}}, "ground_state": {"method": "r²SCAN+rVV10", "program": "our DFT code", "energy_above_hull_meV_per_atom": 0, "magnetic_order_without_4f_moments": "none"}, "notes_on_the_results": {"notes": ["Part of Sm 5d lies far down, among the s bands, which pull its lower mark down to −7.4 eV, so that isn't given as a value."]}, "run_times": {"this_property": ["Our DFT code, r²SCAN+rVV10 single point with density of states (20 atoms, 4×4×4 k-mesh, 8×8×8 k-mesh for the density of states): 1.7 min on 16 vCPUs (Intel Xeon)."]}}